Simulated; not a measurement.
{"formula": "AgGe2O2(AsO4)", "space_group": "C2/c", "property": "band gap", "method": {"name": "HSE06, without phonons or spin–orbit coupling, but for the values that name the coupling", "program": "dft", "known_error": "In our tests on 80 compounds of Cu or Ag, HSE06 missed the measured gap by 0.35 eV on average, and was usually too narrow."}, "notes": ["Coordinates of k are in the reciprocal axes of the conventional cell."], "structure": {"cell": {"a": 10.476, "b": 9.503, "c": 5.582, "beta": 105.83}, "sites": [["Ag", "4e", 0, 0.0803, 0.25], ["Ge", "8f", 0.2265, 0.3995, 0.2216], ["As", "4e", 0, 0.717, 0.25], ["O", "8f", 0.1029, 0.1488, 0.6637], ["O", "8f", 0.1232, 0.2603, 0.103], ["O", "8f", 0.1986, 0.4625, 0.5013]], "relaxed_in": "r²SCAN", "starting_structure": "a calculated one from the Alexandria database"}, "values": {"band_gap_eV": 3.86, "gap_type": "indirect", "valence_top_at": "zone-boundary point k = (1, 0, 0)", "conduction_bottom_at": "Γ", "least_direct_gap_eV": 4.02, "least_direct_gap_at": "zone-boundary point k = (1, 0, 0)", "band_gap_with_spin_orbit_eV": 3.82}, "ground_state": {"method": "r²SCAN", "program": "dft", "energy_above_hull_meV_per_atom": 129, "band_gap_eV": 2.67, "magnetic_order": "none"}, "notes_on_the_results": {"notes": ["The gap with spin–orbit coupling is HSE06's, less the 0.04 eV that the coupling takes from the gap in r²SCAN on this structure."]}, "run_times": {"this_property": ["HSE06 single point with band energies (20 atoms, 36 k-points, bands at 4 k-points): 28 s on 16 vCPUs (AMD EPYC).", "r²SCAN+SOC single point with band energies (20 atoms, 36 k-points, with a search for the band edges over many further k-points): 18 s on 16 vCPUs (AMD EPYC).", "Together these used 12 vCPU-minutes.", "Of these, the runs added for a study of the band edges with spin–orbit coupling (methods run: r²SCAN+SOC) used 4.8 vCPU-minutes.", "A calculation may also rest on runs that weren't added for it."]}}